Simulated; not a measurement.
{"formula": "EuPuF6", "space_group": "R-3m", "property": "magnetic ground state among collinear orders", "method": {"name": "r²SCAN+U (U = 1 eV on Pu)", "program": "dft", "known_error": "Our tests don't give its error for the magnetic order of a compound of Np or Pu, and it can choose the wrong order, or give one to a crystal that really has none."}, "notes": ["The moments are spins alone, and a site's is that within a sphere whose radius is about 0.4 of its atom's shortest bond.", "The values with spin–orbit coupling rest on a further run, with no atom moved and the spins started along c. All the others leave it out. A small change in an actinide's spin doesn't show that the coupling matters little.", "The polarisation is averaged over about 0.1 eV.", "r²SCAN can make the volume of a compound of divalent Eu 5% too small. It also binds trivalent Eu too weakly, by about 0.6 eV for each Eu atom beyond its usual error, in our test against measurement.", "The moments on plutonium are the spins alone, without the orbital moment, which opposes the spin and is usually as large or larger. The real moments on plutonium, and their order, may be quite different, or they may vanish. With five 5f electrons plutonium's real moment is about 1 μB at most, and with six it is zero, so a larger spin here doesn't mean a larger real moment."], "caution": "Some of these results are doubtful; see the notes after them.", "values": {"magnetic_order": "ferromagnetic", "kind_of_order_is_decided_in_this_method": true, "net_moment_μB_per_formula_unit": 11.0, "magnetisation_T": 0.69, "site_moments_μB": {"Eu": 6.25, "Pu": 4.04}, "spin_polarisation_at_fermi_level_percent": 100, "whole_band_gap_of_the_insulating_spin_eV": 7.27, "with_spin_orbit": {"sizes_of_spin_moments_μB": {"Eu": 6.25, "Pu": 3.87}, "net_spin_moment_μB_per_formula_unit": 10.84}, "without_it_on_the_same_k_points": {"sizes_of_spin_moments_μB": {"Eu": 6.28, "Pu": 4.01}, "net_spin_moment_μB_per_formula_unit": 11.0}, "list_of_orders": [{"order": "parallel spins", "energy_meV_per_magnetic_atom": 0}, {"order": "spins opposed in 2/3 of the Pu–Pu pairs at 6.31 Å, 2/3 at 6.53 Å and 1/3 of the Eu–Pu pairs at 4.54 Å", "energy_meV_per_magnetic_atom": 4.7}, {"order": "spins opposed in 2/3 of the Pu–Pu pairs at 6.31 Å, 1/3 at 6.53 Å and half of the Eu–Pu pairs at 4.54 Å", "energy_meV_per_magnetic_atom": 8.7}, {"order": "Eu opposed to Pu (spins opposed in none of the Pu–Pu pairs at 6.31 Å, none at 6.53 Å and all of the Eu–Pu pairs at 4.54 Å)", "energy_meV_per_magnetic_atom": 23}]}, "structure": {"cell": {"a": 6.313, "c": 16.251}, "sites": [["Eu", "3a", 0, 0, 0], ["Pu", "3b", 0, 0, 0.5], ["F", "18h", 0.1614, 0.8386, 0.5844]], "relaxed_in": "r²SCAN+U (U = 1 eV on Pu)", "starting_structure": "a calculated one from the Alexandria database"}, "ground_state": {"method": "r²SCAN+U", "program": "dft", "energy_above_hull_meV_per_atom": 121}, "notes_on_the_results": {"notes": ["By their coarse meshes of k-points, the list's energies can be several meV off.", "The crystal's relaxation began in space group Fm-3m with 8 atoms in the primitive cell, and didn't keep that symmetry.", "Its Eu has a moment of about 6 μB, which marks it as trivalent, or nearly so. The real trivalent ion has no moment in its ground state, since its orbital moment, which is left out here, cancels its spin. r²SCAN+U also puts its one empty majority-spin 4f level at or just above the Fermi level, which closes any real gap or makes it far too narrow.", "This is the lowest state found from 11 collinear starts. The list's distances and energies, per Eu or Pu atom, are from rougher runs with fewer k-points, on the structure relaxed from parallel spins. With the full k-points, and relaxed only where that promised a gain, the best other state lies 4.7 meV per Eu or Pu atom higher. The list leaves out further states, from +8.8 up.", "The electrons with a U may settle in several states, and this is the lowest that a search found in this cell. The orbitals with a U have less symmetry than the starting structure, and the atoms were free to follow. An order of f orbitals can distort a crystal far more here than it really does.", "It is a half-metal, with its gap in the minority spin. r²SCAN puts europium's filled 4f states too high, which often closes a gap, and then makes its magnetic order and spin polarisation unreliable. In that functional the crystal's electrons nearly fill whole bands, so the real one may well be a semiconductor.", "Spin–orbit coupling takes the ground state's density of states at the Fermi level from 1.02 to 0.24 per eV per atom. So large a change may come from a sharp peak, and is then unreliable."]}}